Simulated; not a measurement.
{"formula": "Pt2NiAl", "space_group": "I4/mmm", "property": "Bader charges", "method": {"name": "r²SCAN, with Bader's analysis of the density", "program": "our DFT code", "known_error": "In our tests on over 100 crystals, our DFT code's and VASP's mean charges of an element differed by 0.01 e in the median, and by about 0.3 e at most, in perchlorates, where our DFT code's match a calculation with all the electrons."}, "notes": ["A Bader charge is not an oxidation state: in a salt it's usually smaller, and in an alloy it also counts how the atoms share the space.", "Our own script averages the atoms' charges, and gives any maximum of the density on a bond between two like atoms of a non-metal or metalloid to those atoms.", "Electrons between the atoms, as in an electride, count as an atom's unless the density has a maximum there.", "The values leave out spin–orbit coupling.", "The remaining notes are on the crystal's structure and ground state.", "r²SCAN can give a metal moments that are too large, or that the real one lacks, and can choose the wrong order."], "caution": "The crystal's structure or ground state is in some doubt; see the notes after the results.", "values": {"mean_charges_e": {"Pt": -1.21, "Ni": 0.26, "Al": 2.17}, "mean_basin_volumes_Å3": {"Pt": 19.6, "Ni": 10.5, "Al": 4.9}}, "structure": {"cell": {"a": 3.937, "c": 7.042}, "sites": [["Pt", "4d", 0, 0.5, 0.25], ["Ni", "2a", 0, 0, 0], ["Al", "2b", 0, 0, 0.5]], "relaxed_in": "r²SCAN", "starting_structure": "a calculated one from the Alexandria database"}, "ground_state": {"method": "r²SCAN", "program": "our DFT code", "energy_above_hull_meV_per_atom": 24, "magnetic_order": "ferromagnetic", "kind_of_order_is_decided_in_this_method": false}, "notes_on_the_results": {"notes": ["The remaining notes are on the crystal's structure and ground state.", "The crystal lies 24 meV per atom above another structure of this formula, one from Alexandria in space group P4/mmm.", "The magnetic order is undecided, since an order that lay near or below parallel spins in rougher runs has no final run on this structure.", "A distortion to a lower symmetry strains the crystal by up to 0.4% and shifts atoms by up to 0.02 Å, which is averaged out in the structure that is given."]}, "run_times": {"this_property": ["Our DFT code, r²SCAN single point with Bader charges (8 atoms, 800 k-points, spin-polarised): 50 s on 16 vCPUs (AMD EPYC)."]}}